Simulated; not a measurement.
{"material": "amorphous Si₆₈Ca₂₅Zr₇ oxynitride with 5% N", "nominal_atomic_percent": {"Ca": 9.23, "N": 3.15, "O": 59.91, "Si": 25.12, "Zr": 2.59}, "how_its_cells_were_made": "The learned potential PET-MAD-S 1.6 cooled 6 melts of about 100 atoms (starting temperature 3700 to 4100 K) at 82 to 90 K/ps, with its pressure corrected to DFT's, to 45% of their starting temperature, and then to 300 K in a few ps. VASP, in r²SCAN+rVV10 without spin, then relaxed each glass's atoms and volume at 0 K. Springs kept the hot anions from pairing. So fast a quench leaves more disorder than a real glass has, and the composition may really crystallise or unmix.", "cell": "Number 4 of 6. One cell's values scatter about the glass's.", "atoms_in_the_cell": {"Ca": 9, "N": 2, "O": 60, "Si": 25, "Zr": 2}, "structure": {"method": "A learned potential's quench, last relaxed in r²SCAN+rVV10 by our DFT code.", "cubic_cell_side_angstrom": 11.072, "positions_angstrom": {"Ca": [[6.5, 6.78, 10.47], [2.15, 3.43, 10.54], [9.48, 7.83, 6.24], [4.92, 8.11, 4.66], [2.92, 10.93, 4.2], [3.99, 4.61, 5.19], [4.34, 5.67, 1.91], [0.36, 0.06, 7.42], [7.73, 5.54, 3.84]], "N": [[3.15, 8.97, 2.83], [3.04, 3.25, 7.14]], "O": [[6.16, 7.11, 2.99], [0.45, 3.05, 6.16], [3.23, 10.35, 0.44], [1.57, 3.35, 1.74], [2.35, 7.96, 0.43], [7.1, 8.3, 6.68], [2.96, 5.5, 11.03], [7.74, 1.96, 5.13], [9.93, 8.35, 10.94], [8.61, 10.56, 4.56], [3.08, 1.24, 2.28], [5.33, 6.42, 6.06], [0.91, 2.14, 8.63], [7.46, 8.33, 0.81], [9.97, 0.74, 9.33], [8.03, 5.92, 6.33], [0.19, 8.96, 6.96], [6.96, 10.97, 6.48], [9.22, 9.66, 2.18], [5.66, 1.56, 3.61], [6.35, 2.72, 1.27], [1.12, 0.58, 5.37], [2.18, 2.62, 4.26], [10.71, 4.9, 3.11], [8.46, 10.58, 10.96], [9.49, 0.67, 6.74], [10.96, 2.54, 11.07], [7.44, 3.52, 7.64], [10.28, 6.26, 7.83], [0.83, 7.31, 2.96], [5.34, 0.39, 1.28], [6.67, 9.6, 2.96], [3.25, 6.51, 3.91], [5.15, 2.22, 6.0], [10.74, 2.13, 3.65], [0.35, 6.07, 0.16], [8.7, 3.81, 1.39], [3.94, 3.82, 2.88], [8.03, 9.88, 8.57], [6.23, 4.06, 4.48], [6.75, 6.27, 8.43], [7.18, 3.79, 10.11], [6.45, 5.3, 1.01], [7.79, 0.79, 2.33], [7.4, 1.29, 9.3], [3.68, 0.62, 7.59], [8.82, 6.05, 10.27], [5.33, 9.65, 8.1], [2.73, 9.22, 7.48], [9.56, 6.98, 4.26], [5.22, 2.51, 8.63], [1.15, 4.62, 8.32], [3.55, 1.87, 10.85], [1.49, 7.03, 9.23], [9.52, 6.69, 1.74], [1.98, 8.61, 5.02], [1.62, 6.75, 6.74], [9.75, 3.49, 8.93], [4.97, 8.3, 0.97], [4.4, 10.04, 5.63]], "Si": [[1.63, 8.39, 6.59], [7.24, 3.94, 0.7], [1.85, 6.62, 10.77], [4.25, 2.15, 7.37], [6.24, 2.51, 4.83], [8.85, 9.23, 0.66], [8.1, 10.45, 3.05], [6.28, 1.38, 2.12], [3.39, 8.94, 1.19], [6.79, 2.74, 8.88], [2.73, 2.81, 2.73], [3.79, 0.76, 0.83], [6.67, 6.64, 6.86], [8.47, 0.12, 9.47], [10.5, 6.51, 3.07], [8.28, 0.58, 5.77], [6.83, 9.72, 7.47], [10.57, 2.27, 9.54], [9.92, 6.71, 0.17], [2.25, 7.76, 3.62], [1.44, 3.25, 7.46], [0.75, 2.06, 4.88], [6.3, 8.35, 1.98], [0.81, 6.17, 8.04], [4.05, 10.17, 7.18]], "Zr": [[8.61, 5.03, 8.36], [10.6, 3.26, 2.01]]}}, "density": {"method": "The volume that VASP's r²SCAN+rVV10 gave after the learned potential's quench.", "known_error": "It was 4% from the measured density (root mean square) in 45 oxide glasses and dense films.", "g_per_cm3": 2.73}, "thermal_conductivity": {"method": "Calculated by the harmonic theory of Allen and Feldman, in r²SCAN+rVV10 without spin, by our plane-wave PAW DFT code. That relaxed the cell's atoms again at its volume, to 0.003 eV/Å, and found its force constants by perturbation theory, at 500 eV and Γ. They were interpolated to 4×4×4 wavevectors, with the long-ranged forces of the Born charges. A mode's diffusivity sums its couplings to the others by the heat flux, and we gave that sum's delta function a Gaussian's standard deviation of 1.4 meV, which is four spacings of the lower half of the modes. The modes have Bose–Einstein statistics, and the structure is frozen at every temperature. Anharmonicity, the long free paths of sound waves, any electrons' heat and a film's interfaces are left out.", "known_error": "It usually reads low, and it failed its check on films. For about 55 bulk oxide glasses at room temperature, it gave a median 0.8 of the measured value, and 0.65 to 1.1 for eight in ten. About a quarter of those were measured as diffusivities, which we multiplied by our own heat capacities. For 19 oxide and nitride films the median was 0.8 too, but that range was 0.5 to 1.6, and it predicted the changes between one laboratory's films no better than assuming none. In–Zn and In–Ga–Zn oxides read 0.45 to 0.75, and no oxide of Hf or Zr could be checked. Other temperatures are nearly unchecked, and the cold values can be much lower still, as Si₃N₄'s was at 100 K.", "at_300_k_w_per_m_k": 0.825, "along_x_y_and_z_at_300_k_w_per_m_k": [0.827, 0.837, 0.811], "by_temperature_w_per_m_k": {"100 K": 0.43, "150 K": 0.59, "200 K": 0.696, "250 K": 0.77, "300 K": 0.825, "400 K": 0.9, "500 K": 0.947, "600 K": 0.978}}, "dielectric_response": {"method": "Perturbation theory in r²SCAN+rVV10 by our DFT code, on a shifted 2×2×2 mesh, with the ions' part from the harmonic modes at Γ. One soft mode can dominate that part in a cell.", "known_error": "These weren't themselves checked against measurements. In 356 oxide cells both constants were a median 2% above those of a method in VASP, whose static constant erred by about 25% against measured oxides. That one was 1.6 to 1.8 times too high for five of nine films with much La or Zr, and only 0.4 to 0.6 of the four highest measured constants, those of Nb₂O₅, SrTa₂O₆, LaLuO₃ and a bismuth borate.", "electronic_dielectric_constant": 2.58, "static_dielectric_constant": 7.14, "mean_born_charges_e": {"Ca": 2.33, "N": -2.05, "O": -1.77, "Si": 3.21, "Zr": 4.47}}, "run_times": ["r²SCAN+rVV10 relaxation, perturbation theory with a field and Allen–Feldman sums in our DFT code (98 atoms): 490 s on 16 vCPUs (AMD EPYC)."]}